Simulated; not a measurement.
{"formula": "Y3GaOS", "space_group": "P2_1/m", "property": "Bader charges", "method": {"name": "r²SCAN, with Bader's analysis of the density", "program": "our DFT code", "known_error": "In our tests on over 100 crystals, our DFT code's and VASP's mean charges of an element differed by 0.01 e in the median, and by about 0.3 e at most, in perchlorates, where our DFT code's match a calculation with all the electrons."}, "notes": ["Sites are numbered by element in the order of the structure's list, and are given only where an element's atoms differ by 0.05 e or more.", "A Bader charge is not an oxidation state: in a salt it's usually smaller, and in an alloy it also counts how the atoms share the space.", "Our own script averages the atoms' charges, and gives any maximum of the density on a bond between two like atoms of a non-metal or metalloid to those atoms.", "Electrons between the atoms, as in an electride, count as an atom's unless the density has a maximum there."], "values": {"mean_charges_e": {"Y": 1.77, "Ga": -2.25, "O": -1.46, "S": -1.6}, "charges_of_unlike_sites_e": {"Y1": 1.64, "Y2": 1.92, "Y3": 1.74}, "mean_basin_volumes_Å3": {"Y": 17.6, "Ga": 41.9, "O": 13.7, "S": 29.3}}, "structure": {"cell": {"a": 8.464, "b": 3.845, "c": 8.648, "beta": 102.25}, "sites": [["Y", "2e", 0.084, 0.25, 0.327], ["Y", "2e", 0.3295, 0.25, 0.9903], ["Y", "2e", 0.6074, 0.25, 0.3575], ["Ga", "2e", 0.6727, 0.25, 0.7144], ["O", "2e", 0.5948, 0.25, 0.097], ["S", "2e", 0.1501, 0.25, 0.6589]], "relaxed_in": "r²SCAN", "starting_structure": "a calculated one from the Alexandria database"}, "ground_state": {"method": "r²SCAN", "program": "our DFT code", "energy_above_hull_meV_per_atom": 88, "magnetic_order": "none"}, "run_times": {"this_property": ["Our DFT code, r²SCAN single point with Bader charges (12 atoms, 336 k-points): 13 s on 16 vCPUs (AMD EPYC)."]}}